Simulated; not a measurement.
{"formula": "MgTiRhIr", "space_group": "F-43m", "property": "orbital make-up of the electronic states", "method": {"name": "r²SCAN, with Löwdin's projections of the states", "program": "our DFT code", "known_error": "In our tests on 61 crystals, our DFT code and VASP agreed within 0.05 eV on a centre and 1 point on a share nine times in ten, but another choice of orbitals often changes a share by 10 to 60% of itself, and typically moves a centre by 0.1 eV, or by 0.3 for an early metal's d and 0.7 for a metal's p."}, "notes": ["Our DFT code projects the states on free atoms' orbitals, made orthogonal by Löwdin's method, and our own script averages over energy, so counts and shares are approximate.", "A shell's centre is the mean energy of the middle 80% of its filled states, over all its element's atoms, and its marks are the means around their 10% and 90% points. Its count includes its share of the bonds, so a formally empty shell has one too.", "Energies are from the Fermi level, and states are counted down to −12 eV, or −17 for Ti 3d. A shell may have gaps between its marks, so its centre is a mean and needn't be a level. Weight in a distant band can pull a mark far out, and the centre too.", "Densities of states are of both spins, and are converged to about 5%, except beside narrow peaks and in dips. Those at the Fermi level are averaged over about 0.1 eV, so beside a steep edge they take in its tail.", "The rest of the states lies in shells that aren't named, such as most elements' outer s, or in no orbital, as between the atoms. Most metals' empty p shells aren't projected on, so their neighbours' counts and shares take in part of that weight.", "These states are calculated without spin–orbit coupling, which would split Ir 5d."], "values": {"filled_shells": {"Ti 3d": {"electrons_per_atom": 2.8, "centre_eV": -2.93, "lower_mark_eV": -5.0, "upper_mark_eV": -0.8}, "Rh 4d": {"electrons_per_atom": 8.5, "centre_eV": -3.14, "lower_mark_eV": -4.8, "upper_mark_eV": -1.7}, "Ir 5d": {"electrons_per_atom": 8.2, "centre_eV": -3.29, "lower_mark_eV": -4.8, "upper_mark_eV": -1.7}}, "states_at_the_fermi_level_per_eV_per_atom": 0.071, "mean_states_per_eV_per_atom_in_ranges_from_the_fermi_level": {"−1.5 to 0 eV": 0.39, "−0.3 to 0 eV": 0.077, "0 to 0.3 eV": 0.17, "0 to 1.5 eV": 0.79}, "shares_at_the_fermi_level_percent": {"Rh 4d": 27, "Ti 3d": 23, "Ir 5d": 22, "the rest": 28}, "states_at_the_fermi_level_per_eV_per_atom_of_its_element": {"Ti 3d": 0.066, "Rh 4d": 0.076, "Ir 5d": 0.062}}, "structure": {"cell": {"a": 6.149}, "sites": [["Mg", "4a", 0, 0, 0], ["Ti", "4b", 0.5, 0.5, 0.5], ["Rh", "4c", 0.25, 0.25, 0.25], ["Ir", "4d", 0.75, 0.75, 0.75]], "relaxed_in": "r²SCAN", "starting_structure": "a calculated one from the Alexandria database"}, "ground_state": {"method": "r²SCAN", "program": "our DFT code", "energy_above_hull_meV_per_atom": 0, "magnetic_order": "none"}, "notes_on_the_results": {"notes": ["Within 1.5 eV of the Fermi level the density of states, per eV and atom and averaged over about 0.1 eV, is highest (1.55) at +1.15 eV. Within 1.5 eV of the Fermi level it is lowest (0.055) at −0.05 eV."]}, "run_times": {"this_property": ["Our DFT code, r²SCAN single point with density of states (4 atoms, 10×10×10 k-mesh, 19×19×19 k-mesh for the density of states): 22 s on 4 vCPUs (AMD EPYC)."]}}